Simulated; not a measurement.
{"formula": "C12H12AlCl2N", "space_group": "P2_1", "property": "band gap", "method": {"name": "HSE06, without phonons or spin–orbit coupling, but for the values that name the coupling", "program": "dft", "known_error": ""}, "notes": ["HSE06's band edges were sought on its k-mesh, at points where the ground state's bands lie at or near their edges, and where its own levels pointed to a narrower gap. So a place that symmetry doesn't fix is usually taken from those bands, and is only rough.", "Coordinates of k are in the reciprocal axes of the conventional cell."], "structure": {"cell": {"a": 6.241, "b": 10.619, "c": 9.571, "beta": 105.22}, "sites": [["N", "2a", 0.1131, 0.0016, 0.2646], ["H", "2a", 0.0872, 0.4933, 0.5889], ["H", "2a", 0.1371, 0.8029, 0.2415], ["H", "2a", 0.1655, 0.4278, 0.2266], ["H", "2a", 0.1126, 0.0672, 0.7112], ["H", "2a", 0.1698, 0.3948, 0.9734], ["H", "2a", 0.2044, 0.5782, 0.7507], ["H", "2a", 0.1958, 0.41, 0.7526], ["H", "2a", 0.2443, 0.861, 0.4209], ["H", "2a", 0.3965, 0.8845, 0.2901], ["H", "2a", 0.3184, 0.8369, 1.0095], ["H", "2a", 0.3579, 0.8265, 0.762], ["H", "2a", 0.4378, 0.2104, 0.7935], ["Al", "2a", 0.3028, 0.1435, 0.3689], ["C", "2a", 0.0477, 0.4786, 0.1425], ["C", "2a", 0.0516, 0.4605, 0.9974], ["C", "2a", 0.1089, 0.4954, 0.7054], ["C", "2a", 0.0962, 0.0246, 0.1103], ["C", "2a", 0.1068, 0.0562, 0.8229], ["C", "2a", 0.2307, 0.8789, 0.307], ["C", "2a", 0.2494, 0.1119, 0.0793], ["C", "2a", 0.2592, 0.124, 0.9324], ["C", "2a", 0.3863, 0.1855, 0.1926], ["C", "2a", 0.4223, 0.205, 0.9037], ["C", "2a", 0.4425, 0.7746, 0.9867], ["C", "2a", 0.4644, 0.7671, 0.8438], ["Cl", "2a", 0.0866, 0.2651, 0.4466], ["Cl", "2a", 0.4546, 0.5705, 0.4483]], "relaxed_in": "r²SCAN+rVV10", "starting_structure": "a measured one from the Crystallography Open Database"}, "values": {"band_gap_eV": 3.93, "gap_type": "indirect, but nearly direct", "valence_top_at": "near k = (0.08, 0.06, −0.17)", "conduction_bottom_at": "near k = (0.2, 0, 0.27)", "least_direct_gap_eV": 3.95, "least_direct_gap_at": "near k = (0.17, 0, −0.56)", "band_gap_with_spin_orbit_eV": 3.93}, "ground_state": {"method": "r²SCAN+rVV10", "program": "dft", "energy_above_hull_meV_per_atom": 177, "band_gap_eV": 3.26, "magnetic_order": "none"}, "notes_on_the_results": {"notes": ["Spin–orbit coupling doesn't change the gap in r²SCAN on this structure, and so is taken not to change HSE06's.", "The remaining notes are on the crystal's structure and ground state.", "Its volume ends 7% smaller than in the measured structure from which it began. The calculation leaves out thermal and zero-point expansion."]}, "run_times": {"this_property": ["HSE06 single point with band energies (56 atoms, 12 k-points, bands at 9 k-points): 80 s on 16 vCPUs (Intel Xeon).", "r²SCAN single point, 2 runs (56 atoms): 11 s (20 k-points) and 16 s (60 k-points) on 16 vCPUs.", "r²SCAN single point with band energies, 3 runs (56 atoms, 20 k-points): from 24 s (bands at 76 k-points) to 41 s (bands at 48 k-points) on 16 vCPUs, summing to 95 s.", "r²SCAN+SOC single point with band energies (56 atoms, 20 k-points, with a search for the band edges over many further k-points): 1.7 min on 16 vCPUs (AMD EPYC).", "Together these used 81 vCPU-minutes.", "Of these, the runs added for a study of the band edges with spin–orbit coupling (methods run: r²SCAN, r²SCAN+SOC) used 59 vCPU-minutes.", "A calculation may also rest on runs that weren't added for it."]}}